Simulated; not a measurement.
{"formula": "C7H4EuO5P", "space_group": "Pna2_1", "property": "orbital make-up of the electronic states", "method": {"name": "r²SCAN+rVV10, with Löwdin's projections of the states", "program": "our DFT code", "known_error": "In our tests on 61 crystals, our DFT code and VASP agreed within 0.05 eV on a centre and 1 point on a share nine times in ten, but another choice of orbitals often changes a share by 10 to 60% of itself, and typically moves a centre by 0.1 eV, or by 0.3 for an early metal's d and 0.7 for a metal's p."}, "notes": ["Our DFT code projects the states on free atoms' orbitals, made orthogonal by Löwdin's method, and our own script averages over energy, so counts and shares are approximate.", "A shell's centre is the mean energy of the middle 80% of its filled states, over all its element's atoms, and its marks are the means around their 10% and 90% points. Its count includes its share of the bonds, so a formally empty shell has one too.", "What a shell has below the lowest energy that is counted, as in the 2s bands of N, O and F, is left out, so its count can be short.", "Energies are from the valence-band top, and states are counted down to −12 eV. A shell may have gaps between its marks, so its centre is a mean and needn't be a level. Weight in a distant band can pull a mark far out, and the centre too.", "The shares of the highest filled and the lowest empty state are means over any states that are degenerate with them. Those within 0.3 eV can differ, since a flatter band nearby can outweigh that state.", "The rest of the states lies in shells that aren't named, such as most elements' outer s, or in no orbital, as between the atoms. Most metals' empty p shells aren't projected on, so their neighbours' counts and shares take in part of that weight.", "The d shell of Eu is wide enough to take in part of the neighbours' states, so its weight in the filled states can be too high.", "These states are calculated without spin–orbit coupling, which would split Eu 4f.", "The remaining notes are on the crystal's structure and ground state.", "r²SCAN puts Eu's filled 4f levels too high, which narrows the gap of a compound of divalent Eu or closes it, and its volume can be 5% too small. It also binds trivalent Eu too weakly, by about 0.6 eV for each Eu atom beyond its usual error, in our test against measurement.", "Beside the open 4f shell of trivalent Ce, Eu or Yb, the gap in r²SCAN+rVV10 usually opens at the 4f levels, and was 4 to 8 times too narrow in our tests on five oxides.", "r²SCAN+rVV10 can choose the wrong magnetic order, or give one to a crystal that really has none."], "caution": "The crystal's structure or ground state is in some doubt; see the notes after the results.", "values": {"filled_shells": {"Eu 5d": {"electrons_per_atom": 1.1, "centre_eV": -3.97, "lower_mark_eV": -7.3, "upper_mark_eV": -1.5}, "Eu 4f": {"electrons_per_atom": 6.2, "centre_eV": -1.35, "lower_mark_eV": -2.1, "upper_mark_eV": -0.7}, "H 1s": {"electrons_per_atom": 0.7, "centre_eV": -5.35, "lower_mark_eV": -9.4, "upper_mark_eV": -2.5}, "C 2p": {"electrons_per_atom": 2.7, "centre_eV": -4.4, "lower_mark_eV": -9.3, "upper_mark_eV": -0.7}, "P 3p": {"electrons_per_atom": 1.3, "centre_eV": -5.45, "lower_mark_eV": -8.5, "upper_mark_eV": -3.2}, "O 2p": {"electrons_per_atom": 4.8, "centre_eV": -3.08, "lower_mark_eV": -6.5, "upper_mark_eV": -0.9}}, "shares_within_0.3_eV_of_the_valence_band_top_percent": {"C 2p": 96, "O 2p": 3, "the rest": 1}, "shares_within_0.3_eV_of_the_conduction_band_bottom_percent": {"Eu 4f": 87, "O 2p": 9, "C 2p": 2, "the rest": 2}, "shares_of_the_highest_filled_state_percent": {"C 2p": 97, "Eu 4f": 1, "O 2p": 1, "the rest": 1}, "shares_of_the_lowest_empty_state_percent": {"Eu 4f": 91, "O 2p": 6, "C 2p": 1, "the rest": 2}, "other_spins_edge_below_the_valence_band_top_eV": 0.0, "other_spins_edge_above_the_conduction_band_bottom_eV": 3.41, "top_and_bottom_have_opposite_spins": true}, "structure": {"cell": {"a": 20.193, "b": 5.594, "c": 7.064}, "sites": [["Eu", "4a", 0.0263, 0.141, -0.0171], ["H", "4a", 0.1483, 0.8923, 0.3987], ["H", "4a", 0.1822, 0.6176, 0.5632], ["H", "4a", 0.1964, 0.0455, 0.0535], ["H", "4a", 0.2307, 0.3191, 0.9041], ["C", "4a", 0.133, 0.6368, 0.9793], ["C", "4a", 0.1573, 0.2606, 0.4815], ["C", "4a", 0.1822, 0.0341, 0.4384], ["C", "4a", 0.2013, 0.4442, 0.524], ["C", "4a", 0.2062, 0.677, 0.9812], ["C", "4a", 0.2309, 0.9036, 0.0206], ["C", "4a", 0.2502, 0.4922, 0.9412], ["P", "4a", 0.0692, 0.3024, 0.4832], ["O", "4a", 0.0414, 0.1598, 0.6525], ["O", "4a", 0.042, 0.1679, 0.3095], ["O", "4a", 0.0537, 0.5671, 0.4877], ["O", "4a", 0.1115, 0.4251, 0.9692], ["O", "4a", 0.0968, 0.8197, 0.9884]], "relaxed_in": "r²SCAN+rVV10", "starting_structure": "a measured one from the Crystallography Open Database"}, "ground_state": {"method": "r²SCAN+rVV10", "program": "our DFT code", "energy_above_hull_meV_per_atom": 197, "magnetic_order": "ferromagnetic", "kind_of_order_is_decided_in_this_method": false}, "notes_on_the_results": {"notes": ["The remaining notes are on the crystal's structure and ground state.", "The crystal's relaxation moved far from the starting structure.", "Its Eu has a moment of about 6 μB, which marks it as trivalent, or nearly so. The real trivalent ion has no moment in its ground state, since its orbital moment, which is left out here, cancels its spin. r²SCAN+rVV10 also puts its one empty majority-spin 4f level at or just above the Fermi level, which closes any real gap or makes it far too narrow.", "The magnetic order is undecided, since the lowest states are too close to rank with confidence."]}, "run_times": {"this_property": ["Our DFT code, r²SCAN+rVV10 single point with density of states (72 atoms, 72 k-points, 240-point k-mesh for the density of states, spin-polarised): 23 min on 16 vCPUs (AMD EPYC)."]}}